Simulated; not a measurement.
{"formula": "Sc2Rh3Si5", "space_group": "C2/c", "property": "optical response and colour of a metal", "method": {"name": "r²SCAN", "program": "dft", "known_error": "In our tests on 21 metals, its reflectance near 633 nm missed the measured one by 4 percentage points in the median, but by 19 to 28 in copper, TiN and AuAl₂, and in an earlier test by 38 in VN."}, "notes": ["The spectrum is that of independent particles, without local fields or spin–orbit coupling. The free electrons' damping isn't calculated, but taken as 0.1 eV. The transitions between bands are smeared by 0.1 eV, and their lifetimes, which would smooth peaks and dips, are left out.", "A reflectance is a flat surface's at normal incidence, and the colour is that of its mirror reflection in daylight. They and ε are means over polarisations. The film is free-standing and has that mean ε, and the sunlight is AM1.5G. The sphere is far smaller than the wavelength, and a value for a range is a mean over photon energy.", "The lowest plasmon is taken as the first energy at which ε₁ rises through zero with an ε₂ under 2, or under 5 if that zero is sharp. The strongest peak of energy loss can lie far higher. Over 8 eV ε₁ often grazes zero, so the plasmon can be many eV wide, and another zero could have counted. Its energy hasn't been tested against measurement."], "values": {"unscreened_plasma_energy_of_free_electrons_eV": 2.2, "least_unscreened_plasma_energy_over_polarisations_eV": 2.06, "polarisation_of_plasmon_and_onset": "in the direction in which the crystal conducts best", "lowest_plasmon_eV": 19.24, "interband_onset_eV": null, "reflectance_percent": {"450 nm": 44, "550 nm": 46, "633 nm": 47, "650 nm": 47}, "permittivity_at_633_nm": {"ε1": 5.9, "ε2": 18}, "interband_ε2": {"0.5 eV": 54, "0.75 eV": 34, "1 eV": 27, "1.25 eV": 23, "1.5 eV": 21, "2 eV": 18, "3 eV": 15, "5 eV": 10}, "colour_CIELAB": {"L*": 74, "a*": 0, "b*": 2, "C*": 2}, "sunlight_absorbed_by_an_opaque_piece_percent": 49, "daylight_through_a_10_nm_film_percent": 27, "width_of_hyperbolic_range_eV": 0.0, "absorption_of_a_small_sphere_in_water_um2_per_um3": {"400 to 700 nm": 13, "700 to 1350 nm": 5.5}, "mean_interband_ε2_from_800_to_2500_nm": 30}, "structure": {"cell": {"a": 10.795, "b": 11.608, "c": 5.526, "beta": 117.29}, "sites": [["Sc", "8f", 0.2309, 0.137, 0.2378], ["Rh", "4e", 0, 0.5016, 0.25], ["Rh", "8f", 0.0999, 0.1408, 0.6287], ["Si", "4e", 0, 0.0147, 0.25], ["Si", "4e", 0, 0.2764, 0.25], ["Si", "4e", 0, 0.7073, 0.25], ["Si", "8f", 0.1659, 0.3974, 0.1635]], "relaxed_in": "r²SCAN", "starting_structure": "a calculated one from the Open Quantum Materials Database"}, "ground_state": {"method": "r²SCAN", "program": "dft", "energy_above_hull_meV_per_atom": 12, "magnetic_order": "none"}, "notes_on_the_results": {"notes": ["The free electrons' plasma energy is 2.20 eV (2.4 along b, 2.2 nearly perpendicular to the ab plane and 2.1 at 4° from a). The plasmon is given for light polarised in the direction in which the crystal conducts best. That polarisation's ε₁ first rises through zero at 1.11 eV, but with an ε₂ of 21 that is too damped to count as a plasmon. The lowest zero that is sharp, or has little loss, is the plasmon at 19.24 eV.", "For light polarised in the direction in which the crystal conducts best, the ε₂ of the transitions between bands is already over 1 at 0.3 eV, the lowest energy that is looked at, so no onset is given. A clear window, in which it stays under 1 just above the plasmon, is looked for only where the plasmon lies under 5 eV.", "At 633 nm, depending on the polarisation, the reflectance runs from 43 to 51%, a contrast of 7 points by the unrounded values.", "The absorption of a small sphere of it in water has no strong, clear peak between 0.5 and 5 eV, but rises to 45 μm² per μm³ by 5 eV. The sphere's plasmon needs ε₁ near −3.5 and a small ε₂.", "From 4.61 eV to 6.63 eV, ε₁ is negative for one polarisation and positive for another, and that is the widest of several such stretches. But to count as hyperbolic it has to be larger in size than ε₂ in both, and no such range is 0.05 eV wide. Within that stretch it comes nearest at 5.35 eV, where ε is −1.6 + 9.3i along b and 1.6 + 8.9i nearly perpendicular to the ab plane."]}, "run_times": {"this_property": ["r²SCAN single point with independent-particle optics (20 atoms, 245 k-points, 237 bands, k·p interpolation between the k-points): 2.0 min on 16 vCPUs (AMD EPYC)."]}}